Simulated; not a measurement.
{"material": "amorphous Sc₀.₇Ca₀.₃O₁.₃₅ on Si", "family": "amorphous insulators on silicon, germanium and other cubic channels", "design": {"channel": "Si", "host": "Sc", "guest": "Ca", "share": 0.3, "nitrogen": 0}, "what": "one periodic stack of amorphous Sc₀.₇Ca₀.₃O₁.₃₅ and Si(001), with two interfaces", "formula": "Ca15Sc36O85Si88", "method": "A stack is periodic, with two abrupt interfaces on Si(001), and has no native oxide, interlayer, hydrogen or fixed charge. The insulator has just enough extra anions to take the electrons of the faces' cut bonds. The insulator was melted and quenched between the faces by the learned potential PET-MAD, with every mass set to 25 u, under restraints that keep the channel whole, its back bonds free of anions, the anions apart and the film unpolarised. Then r²SCAN relaxed it for up to about eight steps at one k-point, with the channel's inner planes held, and lined up the two sides by the potentials at their atoms. The insulator's edges are medians over 6 cells of the glass alone, which PET-MAD quenched and r²SCAN relaxed. They are from PBE0 with 1/ε∞ of exact exchange, in one snapshot of PET-MAD's zero-point and 300 K vibrations. The channel's edges are HSE06's at r²SCAN's lattice, with the valence edge raised as spin–orbit coupling raises r²SCAN's. The code is our DFT code, but for the channel's lattice and spin–orbit shift and the glass's ε∞, which are VASP's.", "check_against_measurements": {"summary": "This method failed its check, against internal photoemission from one group on 12 channels and photoemission from seven groups on silicon. Between channels, a change in the insulator's conduction edge over the channel's valence edge was 0.68 eV off (root mean square), where 0.5 was allowed and predicting no change gives 0.70. A change of insulator was 0.69 eV off for electrons, against 0.64, and 0.87 for holes, against 0.92. Without silica, both were about twice as far off as predicting no change. Against internal photoemission, the conduction edges of insulators other than silica lay 0.5 eV too low on silicon, on average, and 0.5 eV too high on germanium. Barriers for holes were 0.7 eV too high on average, and Al₂O₃'s and HfO₂'s on silicon 0.9 to 2.3 eV too high. Nine of the alloy channels weren't compared, SiGe among them. The channel's gap, which the barrier for electrons subtracts, is unchecked, as are the density, the permittivity and the bonds.", "properties": {}}, "caveats": ["The potential feels no long-range field, and it sets where the ions near the interface end up, and so the interface's dipole. Melting eight pairs again in r²SCAN moved their mean barriers by up to 0.7 eV, and the standard errors leave that out.", "A stack has a gap if r²SCAN gives it over 0.3 eV at its one k-point. The others are averaged in, and the mean is unsound if they are the majority.", "By our own rule, a cell is partly crystallised if its cations' strongest Bragg peak is over half a perfect crystal's. Glassy ones have 0.15 to 0.4 of it, and some lie between.", "The hybrid's gaps of these glasses can miss those of real films by about 2 eV either way. Silica's is 9.9 eV against a measured 8.9 (Afanas'ev and Stesmans, 2000)."], "against_photoemission": "This very pair wasn't compared. In the check's Sc₂O₃ on Si, the insulator's conduction edge over the channel's valence edge is 0.33 eV below one group's measured value, and the barrier for holes is 0.51 eV above what follows from that group's gap of the insulator. This design may miss by another amount.", "this_stack": {"electron_barrier_ev": 1.336, "hole_barrier_ev": 3.304, "r2scan_gap_at_one_k_point_ev": 1.22}, "mean_of_all_stacks": {"electron_barrier_ev": 1.693, "hole_barrier_ev": 2.948, "percent_with_a_gap": 100.0}, "partly_crystallised": false, "strongest_bragg_peak_of_the_cations": 0.391, "mean_atom_of_the_channel_faces": {"bonds_to_insulator_anions": 2.0, "bonds_to_insulator_cations": 0.0, "bonds_along_the_face": 0.0, "share_with_under_four_bonds": 0.0}, "largest_force_left_ev_angstrom": 0.134, "quench_ps": 13.8, "structure_from_learned_potential": {"lattice_angstrom": [[10.88, 0.0, 0.0], [0.0, 10.88, 0.0], [0.0, 0.0, 31.807]], "sites_fractional": [["Si", 0.0325, 0.0211, 0.4242], ["Si", 0.2349, 0.2386, 0.4262], ["Si", 0.0221, 0.5247, 0.4338], ["Si", 0.2384, 0.7265, 0.432], ["Si", 0.5247, 0.0131, 0.4254], ["Si", 0.7416, 0.2174, 0.4277], ["Si", 0.5283, 0.5354, 0.4331], ["Si", 0.7333, 0.7556, 0.428], ["Si", 0.1218, 0.382, 0.3868], ["Si", 0.3819, 0.1305, 0.3854], ["Si", 0.1365, 0.8706, 0.3856], ["Si", 0.3796, 0.6237, 0.3871], ["Si", 0.6325, 0.3791, 0.3922], ["Si", 0.8837, 0.1243, 0.3827], ["Si", 0.625, 0.8769, 0.3802], ["Si", 0.8794, 0.6324, 0.3899], ["Si", 0.0034, 0.2562, 0.3418], ["Si", 0.2562, 0.0019, 0.3427], ["Si", 0.001, 0.7521, 0.3435], ["Si", 0.2525, 0.5, 0.3433], ["Si", 0.5064, 0.2585, 0.3442], ["Si", 0.7543, 0.0017, 0.3405], ["Si", 0.497, 0.7487, 0.3414], ["Si", 0.7547, 0.5029, 0.3457], ["Si", 0.125, 0.125, 0.2993], ["Si", 0.375, 0.375, 0.2993], ["Si", 0.125, 0.625, 0.2993], ["Si", 0.375, 0.875, 0.2993], ["Si", 0.625, 0.125, 0.2993], ["Si", 0.875, 0.375, 0.2993], ["Si", 0.625, 0.625, 0.2993], ["Si", 0.875, 0.875, 0.2993], ["Si", 0.0, 0.0, 0.2565], ["Si", 0.25, 0.25, 0.2565], ["Si", 0.0, 0.5, 0.2565], ["Si", 0.25, 0.75, 0.2565], ["Si", 0.5, 0.0, 0.2565], ["Si", 0.75, 0.25, 0.2565], ["Si", 0.5, 0.5, 0.2565], ["Si", 0.75, 0.75, 0.2565], ["Si", 0.125, 0.375, 0.2138], ["Si", 0.375, 0.125, 0.2138], ["Si", 0.125, 0.875, 0.2138], ["Si", 0.375, 0.625, 0.2138], ["Si", 0.625, 0.375, 0.2138], ["Si", 0.875, 0.125, 0.2138], ["Si", 0.625, 0.875, 0.2138], ["Si", 0.875, 0.625, 0.2138], ["Si", 0.0, 0.25, 0.171], ["Si", 0.25, 0.0, 0.171], ["Si", 0.0, 0.75, 0.171], ["Si", 0.25, 0.5, 0.171], ["Si", 0.5, 0.25, 0.171], ["Si", 0.75, 0.0, 0.171], ["Si", 0.5, 0.75, 0.171], ["Si", 0.75, 0.5, 0.171], ["Si", 0.125, 0.125, 0.1283], ["Si", 0.375, 0.375, 0.1283], ["Si", 0.125, 0.625, 0.1283], ["Si", 0.375, 0.875, 0.1283], ["Si", 0.625, 0.125, 0.1283], ["Si", 0.875, 0.375, 0.1283], ["Si", 0.625, 0.625, 0.1283], ["Si", 0.875, 0.875, 0.1283], ["Si", 0.9995, 0.9983, 0.0863], ["Si", 0.2487, 0.2513, 0.0871], ["Si", 0.001, 0.5001, 0.0844], ["Si", 0.2549, 0.7443, 0.084], ["Si", 0.5016, 0.9981, 0.0834], ["Si", 0.7487, 0.2507, 0.0833], ["Si", 0.5063, 0.4931, 0.0843], ["Si", 0.7448, 0.7554, 0.0848], ["Si", 0.1356, 0.379, 0.0423], ["Si", 0.3632, 0.1197, 0.0445], ["Si", 0.1141, 0.8619, 0.044], ["Si", 0.3908, 0.6229, 0.0411], ["Si", 0.6199, 0.3632, 0.0359], ["Si", 0.8828, 0.129, 0.0427], ["Si", 0.6294, 0.8822, 0.0367], ["Si", 0.8657, 0.6226, 0.044], ["Si", 0.0296, 0.2355, 0.0008], ["Si", 0.2146, 0.0088, 0.0048], ["Si", 0.9674, 0.7612, 0.9993], ["Si", 0.2835, 0.4814, 0.9989], ["Si", 0.4612, 0.2464, 0.9952], ["Si", 0.782, 0.9958, 0.9954], ["Si", 0.5295, 0.7293, 0.9942], ["Si", 0.7339, 0.5149, 0.9971], ["Sc", 0.2289, 0.5116, 0.8457], ["Sc", 0.2851, 0.2732, 0.5326], ["O", 0.6558, 0.2016, 0.78], ["O", 0.0173, 0.8336, 0.6422], ["O", 0.8407, 0.0266, 0.7939], ["Sc", 0.0055, 0.9802, 0.7573], ["Sc", 0.2761, 0.2643, 0.7654], ["Sc", 0.327, 0.9995, 0.7345], ["O", 0.1127, 0.0657, 0.6257], ["Ca", 0.0472, 0.4931, 0.9286], ["Ca", 0.799, 0.6835, 0.9198], ["O", 0.9492, 0.3077, 0.8052], ["Sc", 0.2716, 0.4949, 0.7021], ["Ca", 0.2343, 0.7291, 0.7735], ["O", 0.1686, 0.8929, 0.7314], ["O", 0.377, 0.9282, 0.8809], ["O", 0.8269, 0.474, 0.6282], ["O", 0.9856, 0.9764, 0.4697], ["O", 0.9562, 0.8003, 0.7957], ["Sc", 0.5248, 0.2685, 0.8286], ["O", 0.9046, 0.9934, 0.554], ["O", 0.9245, 0.2002, 0.6422], ["Sc", 0.8491, 0.7405, 0.7469], ["Sc", 0.4845, 0.3425, 0.6395], ["Ca", 0.4948, 0.7946, 0.8424], ["O", 0.7825, 0.97, 0.6422], ["O", 0.1363, 0.3788, 0.8744], ["O", 0.9952, 0.6901, 0.9562], ["Ca", 0.5981, 0.0674, 0.8995], ["O", 0.6426, 0.1037, 0.4369], ["Sc", 0.6549, 0.004, 0.7756], ["Sc", 0.9576, 0.0128, 0.6648], ["O", 0.4211, 0.3697, 0.7344], ["Sc", 0.0008, 0.1526, 0.5805], ["Sc", 0.8137, 0.1948, 0.823], ["O", 0.4724, 0.9532, 0.4681], ["O", 0.6469, 0.6352, 0.9826], ["O", 0.175, 0.0869, 0.8836], ["O", 0.2935, 0.7801, 0.4756], ["Ca", 0.2746, 0.749, 0.9312], ["O", 0.7087, 0.4608, 0.5334], ["Sc", 0.1831, 0.7973, 0.668], ["O", 0.6778, 0.242, 0.8662], ["O", 0.5388, 0.9282, 0.5886], ["O", 0.1119, 0.2665, 0.5525], ["O", 0.8577, 0.2718, 0.5657], ["Sc", 0.7986, 0.8631, 0.833], ["Ca", 0.9923, 0.0054, 0.9159], ["O", 0.8923, 0.5606, 0.8694], ["O", 0.6716, 0.0606, 0.5263], ["Sc", 0.2398, 0.5341, 0.6073], ["O", 0.597, 0.4261, 0.6037], ["Ca", 0.8058, 0.2738, 0.9254], ["O", 0.8988, 0.8947, 0.7149], ["Sc", 0.3259, 0.0696, 0.9172], ["O", 0.2584, 0.9462, 0.9609], ["Ca", 0.9953, 0.7871, 0.5748], ["O", 0.1046, 0.5723, 0.8016], ["O", 0.9347, 0.4077, 0.7072], ["Sc", 0.7128, 0.5653, 0.5846], ["O", 0.76, 0.0663, 0.9505], ["O", 0.6942, 0.7078, 0.8512], ["O", 0.7544, 0.8393, 0.4702], ["O", 0.6279, 0.2897, 0.6801], ["O", 0.6247, 0.6544, 0.4424], ["Sc", 0.2806, 0.0869, 0.6466], ["O", 0.3467, 0.9276, 0.673], ["O", 0.0583, 0.5853, 0.5934], ["O", 0.3434, 0.3771, 0.8143], ["O", 0.4727, 0.7667, 0.95], ["Ca", 0.5784, 0.0323, 0.6532], ["O", 0.1158, 0.1142, 0.9862], ["O", 0.3814, 0.6243, 0.7355], ["O", 0.5382, 0.6512, 0.5639], ["Ca", 0.5131, 0.7865, 0.7217], ["O", 0.8017, 0.2208, 0.4751], ["Sc", 0.5051, 0.464, 0.5401], ["O", 0.4274, 0.1587, 0.8669], ["Sc", 0.792, 0.7873, 0.6527], ["O", 0.6633, 0.1523, 0.5996], ["Sc", 0.0093, 0.687, 0.8474], ["O", 0.7938, 0.4754, 0.9525], ["Sc", 0.4779, 0.7633, 0.6101], ["Sc", 0.5358, 0.2199, 0.7322], ["Ca", 0.502, 0.7542, 0.4953], ["Ca", 0.9818, 0.4303, 0.543], ["O", 0.6852, 0.815, 0.7649], ["Sc", 0.7351, 0.979, 0.58], ["Sc", 0.3266, 0.0429, 0.8291], ["O", 0.3279, 0.4398, 0.5621], ["O", 0.9112, 0.8364, 0.8803], ["Sc", 0.9963, 0.4473, 0.7688], ["O", 0.2833, 0.2837, 0.4712], ["O", 0.1772, 0.1257, 0.7977], ["O", 0.848, 0.6501, 0.6904], ["O", 0.3708, 0.4788, 0.651], ["O", 0.157, 0.654, 0.8802], ["O", 0.3273, 0.0933, 0.5403], ["O", 0.231, 0.5519, 0.9587], ["Sc", 0.7472, 0.5467, 0.8284], ["O", 0.1544, 0.3784, 0.7386], ["O", 0.4748, 0.5234, 0.4804], ["Sc", 0.8132, 0.0085, 0.4893], ["O", 0.4758, 0.1597, 0.9538], ["O", 0.9228, 0.1585, 0.8741], ["O", 0.1306, 0.6272, 0.4428], ["O", 0.8814, 0.8824, 0.9822], ["O", 0.7964, 0.7435, 0.5917], ["O", 0.8321, 0.5582, 0.7726], ["Sc", 0.4424, 0.5072, 0.7836], ["Sc", 0.0851, 0.2226, 0.8502], ["O", 0.638, 0.9636, 0.8377], ["O", 0.3729, 0.3656, 0.9842], ["Sc", 0.0513, 0.2799, 0.6878], ["O", 0.9858, 0.2972, 0.9577], ["O", 0.133, 0.4157, 0.6515], ["O", 0.601, 0.764, 0.6588], ["O", 0.5438, 0.0259, 0.7228], ["O", 0.1452, 0.1173, 0.4378], ["O", 0.1434, 0.6336, 0.6918], ["O", 0.423, 0.1717, 0.621], ["O", 0.5148, 0.2766, 0.5332], ["O", 0.597, 0.4483, 0.8111], ["O", 0.3776, 0.8957, 0.7863], ["Sc", 0.4998, 0.1036, 0.5599], ["Ca", 0.2732, 0.989, 0.4835], ["Sc", 0.7716, 0.2891, 0.6233], ["Sc", 0.9916, 0.5446, 0.6547], ["O", 0.2861, 0.1617, 0.7045], ["Sc", 0.7077, 0.2677, 0.5286], ["O", 0.0168, 0.113, 0.7152], ["O", 0.4196, 0.1483, 0.7817], ["Ca", 0.7466, 0.4712, 0.7044], ["O", 0.2955, 0.7186, 0.6191], ["O", 0.9735, 0.4735, 0.477], ["O", 0.3704, 0.6292, 0.824]]}, "structure_after_r2scan": {"lattice_angstrom": [[10.88, 0.0, 0.0], [0.0, 10.88, 0.0], [0.0, 0.0, 31.807]], "sites_fractional": [["Si", 0.0179, 0.0253, 0.4261], ["Si", 0.2286, 0.234, 0.4279], ["Si", 0.0225, 0.5274, 0.4339], ["Si", 0.2346, 0.7333, 0.432], ["Si", 0.521, 0.012, 0.4225], ["Si", 0.7346, 0.2269, 0.4246], ["Si", 0.5184, 0.5321, 0.4326], ["Si", 0.7239, 0.7507, 0.4253], ["Si", 0.1212, 0.3818, 0.3882], ["Si", 0.374, 0.1298, 0.3853], ["Si", 0.1261, 0.8748, 0.3874], ["Si", 0.3728, 0.6252, 0.3872], ["Si", 0.6226, 0.3814, 0.3901], ["Si", 0.8802, 0.1309, 0.3815], ["Si", 0.6215, 0.8757, 0.3778], ["Si", 0.8777, 0.6317, 0.3903], ["Si", 0.0052, 0.258, 0.3414], ["Si", 0.251, 0.9989, 0.3429], ["Si", 0.9993, 0.7513, 0.3436], ["Si", 0.2505, 0.4986, 0.3433], ["Si", 0.5018, 0.2551, 0.3434], ["Si", 0.7541, 0.0024, 0.34], ["Si", 0.4936, 0.7453, 0.3406], ["Si", 0.7533, 0.5031, 0.3453], ["Si", 0.125, 0.125, 0.2993], ["Si", 0.375, 0.375, 0.2993], ["Si", 0.125, 0.625, 0.2993], ["Si", 0.375, 0.875, 0.2993], ["Si", 0.625, 0.125, 0.2993], ["Si", 0.875, 0.375, 0.2993], ["Si", 0.625, 0.625, 0.2993], ["Si", 0.875, 0.875, 0.2993], ["Si", 0.0, 0.0, 0.2565], ["Si", 0.25, 0.25, 0.2565], ["Si", 0.0, 0.5, 0.2565], ["Si", 0.25, 0.75, 0.2565], ["Si", 0.5, 0.0, 0.2565], ["Si", 0.75, 0.25, 0.2565], ["Si", 0.5, 0.5, 0.2565], ["Si", 0.75, 0.75, 0.2565], ["Si", 0.125, 0.375, 0.2138], ["Si", 0.375, 0.125, 0.2138], ["Si", 0.125, 0.875, 0.2138], ["Si", 0.375, 0.625, 0.2138], ["Si", 0.625, 0.375, 0.2138], ["Si", 0.875, 0.125, 0.2138], ["Si", 0.625, 0.875, 0.2138], ["Si", 0.875, 0.625, 0.2138], ["Si", 0.0, 0.25, 0.171], ["Si", 0.25, 0.0, 0.171], ["Si", 0.0, 0.75, 0.171], ["Si", 0.25, 0.5, 0.171], ["Si", 0.5, 0.25, 0.171], ["Si", 0.75, 0.0, 0.171], ["Si", 0.5, 0.75, 0.171], ["Si", 0.75, 0.5, 0.171], ["Si", 0.125, 0.125, 0.1283], ["Si", 0.375, 0.375, 0.1283], ["Si", 0.125, 0.625, 0.1283], ["Si", 0.375, 0.875, 0.1283], ["Si", 0.625, 0.125, 0.1283], ["Si", 0.875, 0.375, 0.1283], ["Si", 0.625, 0.625, 0.1283], ["Si", 0.875, 0.875, 0.1283], ["Si", 0.9985, 0.9992, 0.087], ["Si", 0.2488, 0.2505, 0.0876], ["Si", 0.0003, 0.5002, 0.0849], ["Si", 0.2552, 0.7439, 0.0845], ["Si", 0.5017, 0.997, 0.0837], ["Si", 0.749, 0.2505, 0.0837], ["Si", 0.5058, 0.4939, 0.0841], ["Si", 0.7442, 0.7551, 0.0844], ["Si", 0.1315, 0.376, 0.0435], ["Si", 0.3639, 0.1189, 0.0454], ["Si", 0.1149, 0.8635, 0.0457], ["Si", 0.3859, 0.6202, 0.0408], ["Si", 0.6213, 0.3644, 0.0365], ["Si", 0.8793, 0.1257, 0.0431], ["Si", 0.6246, 0.8785, 0.0357], ["Si", 0.8667, 0.6229, 0.0441], ["Si", 0.0264, 0.2323, 0.0023], ["Si", 0.2144, 0.0095, 0.0063], ["Si", 0.9714, 0.7634, 0.0011], ["Si", 0.279, 0.4739, 0.0], ["Si", 0.4635, 0.2478, 0.9981], ["Si", 0.7795, 0.991, 0.9964], ["Si", 0.5239, 0.7238, 0.9933], ["Si", 0.7347, 0.5167, 0.9975], ["Sc", 0.2324, 0.5173, 0.8509], ["Sc", 0.2911, 0.2774, 0.5352], ["O", 0.6596, 0.2067, 0.7818], ["O", 0.06, 0.8683, 0.6463], ["O", 0.8453, 0.0304, 0.796], ["Sc", 0.0121, 0.9837, 0.76], ["Sc", 0.281, 0.2727, 0.77], ["Sc", 0.3351, 0.0056, 0.7414], ["O", 0.1239, 0.1288, 0.639], ["Ca", 0.0356, 0.4868, 0.9318], ["Ca", 0.8064, 0.6927, 0.9227], ["O", 0.9533, 0.3119, 0.8076], ["Sc", 0.2752, 0.502, 0.7072], ["Ca", 0.2424, 0.7397, 0.7828], ["O", 0.1791, 0.8967, 0.7382], ["O", 0.3982, 0.9512, 0.8862], ["O", 0.826, 0.4845, 0.6318], ["O", 0.9489, 0.9863, 0.4691], ["O", 0.9624, 0.8059, 0.7988], ["Sc", 0.5296, 0.2767, 0.8318], ["O", 0.938, 0.0074, 0.5781], ["O", 0.9133, 0.2105, 0.6479], ["Sc", 0.8582, 0.7451, 0.7495], ["Sc", 0.485, 0.3508, 0.6406], ["Ca", 0.496, 0.7971, 0.8529], ["O", 0.7785, 0.9726, 0.6491], ["O", 0.1332, 0.3846, 0.8772], ["O", 0.0134, 0.6986, 0.9578], ["Ca", 0.5956, 0.07, 0.9012], ["O", 0.6424, 0.1029, 0.4333], ["Sc", 0.6588, 0.009, 0.7784], ["Sc", 0.9608, 0.0201, 0.6671], ["O", 0.4264, 0.3812, 0.74], ["Sc", 0.0107, 0.1771, 0.5887], ["Sc", 0.817, 0.1988, 0.8248], ["O", 0.4826, 0.9573, 0.4678], ["O", 0.6442, 0.6329, 0.9816], ["O", 0.1812, 0.0912, 0.8852], ["O", 0.2957, 0.7903, 0.4743], ["Ca", 0.2511, 0.7395, 0.9412], ["O", 0.7153, 0.47, 0.536], ["Sc", 0.2021, 0.801, 0.675], ["O", 0.6825, 0.2458, 0.8683], ["O", 0.5466, 0.9361, 0.5932], ["O", 0.12, 0.2824, 0.5539], ["O", 0.8651, 0.286, 0.5688], ["Sc", 0.8035, 0.8697, 0.8354], ["Ca", 0.998, 0.0094, 0.9185], ["O", 0.8969, 0.5659, 0.873], ["O", 0.6899, 0.0602, 0.5294], ["Sc", 0.2433, 0.5377, 0.6112], ["O", 0.6006, 0.4352, 0.6057], ["Ca", 0.8012, 0.2707, 0.9282], ["O", 0.9103, 0.8972, 0.7167], ["Sc", 0.3291, 0.0814, 0.9221], ["O", 0.2564, 0.948, 0.9618], ["Ca", 0.0111, 0.7998, 0.5838], ["O", 0.1099, 0.5749, 0.8052], ["O", 0.9408, 0.4152, 0.7093], ["Sc", 0.7172, 0.575, 0.5871], ["O", 0.7583, 0.0611, 0.9512], ["O", 0.7002, 0.7139, 0.8541], ["O", 0.7309, 0.8329, 0.4685], ["O", 0.6245, 0.2942, 0.6819], ["O", 0.6176, 0.6485, 0.4391], ["Sc", 0.2929, 0.0951, 0.6532], ["O", 0.3541, 0.9315, 0.6792], ["O", 0.0634, 0.5941, 0.5973], ["O", 0.3437, 0.3874, 0.8181], ["O", 0.4616, 0.7554, 0.9491], ["Ca", 0.5851, 0.0466, 0.6565], ["O", 0.1165, 0.1149, 0.9872], ["O", 0.3791, 0.6357, 0.7404], ["O", 0.5455, 0.6583, 0.5648], ["Ca", 0.5155, 0.7934, 0.7249], ["O", 0.7854, 0.2336, 0.4727], ["Sc", 0.5117, 0.4699, 0.5422], ["O", 0.4274, 0.1782, 0.8713], ["Sc", 0.7793, 0.7905, 0.6576], ["O", 0.6717, 0.1584, 0.6014], ["Sc", 0.0131, 0.692, 0.8503], ["O", 0.8012, 0.4786, 0.9536], ["Sc", 0.4827, 0.769, 0.6116], ["Sc", 0.5324, 0.2252, 0.7349], ["Ca", 0.5092, 0.7563, 0.494], ["Ca", 0.9879, 0.4429, 0.5437], ["O", 0.6943, 0.821, 0.7654], ["Sc", 0.7572, 0.9884, 0.5848], ["Sc", 0.3332, 0.0542, 0.8348], ["O", 0.3392, 0.4411, 0.5669], ["O", 0.916, 0.8408, 0.8829], ["Sc", 0.0022, 0.4509, 0.771], ["O", 0.2861, 0.2717, 0.4726], ["O", 0.1837, 0.1336, 0.8005], ["O", 0.8542, 0.6569, 0.6929], ["O", 0.3719, 0.4833, 0.6557], ["O", 0.1641, 0.6694, 0.8813], ["O", 0.3374, 0.098, 0.5426], ["O", 0.2233, 0.5378, 0.9589], ["Sc", 0.7523, 0.5519, 0.832], ["O", 0.1593, 0.3804, 0.7407], ["O", 0.474, 0.5221, 0.4814], ["Sc", 0.7697, 0.0134, 0.4774], ["O", 0.483, 0.1625, 0.9565], ["O", 0.9256, 0.1594, 0.876], ["O", 0.1301, 0.631, 0.4441], ["O", 0.8798, 0.8783, 0.9827], ["O", 0.8049, 0.7555, 0.5969], ["O", 0.8378, 0.5636, 0.776], ["Sc", 0.4457, 0.5164, 0.7884], ["Sc", 0.0864, 0.2268, 0.8528], ["O", 0.6424, 0.9672, 0.8401], ["O", 0.3715, 0.3617, 0.9849], ["Sc", 0.0563, 0.2791, 0.6879], ["O", 0.9828, 0.2907, 0.9585], ["O", 0.1352, 0.4178, 0.6526], ["O", 0.5983, 0.7555, 0.6618], ["O", 0.5454, 0.0287, 0.7268], ["O", 0.135, 0.1158, 0.4409], ["O", 0.1446, 0.6341, 0.6936], ["O", 0.43, 0.1767, 0.6232], ["O", 0.5282, 0.2812, 0.5356], ["O", 0.6003, 0.4563, 0.8156], ["O", 0.3834, 0.9041, 0.7935], ["Sc", 0.5105, 0.1073, 0.5637], ["Ca", 0.2866, 0.0013, 0.4837], ["Sc", 0.7693, 0.3012, 0.6259], ["Sc", 0.996, 0.5456, 0.6585], ["O", 0.3169, 0.1706, 0.7104], ["Sc", 0.7183, 0.2784, 0.5301], ["O", 0.0227, 0.1162, 0.7186], ["O", 0.4259, 0.1567, 0.7873], ["Ca", 0.7527, 0.4776, 0.7079], ["O", 0.3049, 0.7217, 0.6228], ["O", 0.9742, 0.4739, 0.4769], ["O", 0.3759, 0.6363, 0.8294]]}, "definitions": "The barrier for holes is the channel's valence edge less the insulator's, and that for electrons is the insulator's conduction edge less the channel's. By our own rule, the glass's valence edge passes over one filled level for every 20 anions, which in oxides usually puts it 0.2 to 0.7 eV under the highest, and with nitrogen can put it further. Its conduction edge passes over up to as many empty levels that are spread over fewer than ten atoms.", "run_times": ["r²SCAN and HSE06 on the channel's crystal in our DFT code (8 atoms): 26 s on 16 vCPUs (Intel Xeon).", "melt, quench and vibrations of the glass with PET-MAD, 6 runs (108 atoms): 1,575 to 2,418 s each on 4 vCPUs (AMD EPYC, Intel Xeon).", "r²SCAN relaxation of the glass in our DFT code, 6 runs (108 atoms): 128 to 762 s each on 16 vCPUs (AMD EPYC, Intel Xeon).", "levels of the glass in our DFT code, once with HSE06 and twice with dielectric-dependent PBE0, 6 runs (108 atoms): 433 to 566 s each on 16 vCPUs (AMD EPYC, Intel Xeon).", "melt and quench of the insulator on the channel with PET-MAD, 10 runs (224 atoms): 465 to 1,278 s each on 16 vCPUs (AMD EPYC, Intel Xeon).", "r²SCAN relaxation of the stack in our DFT code, 10 runs (224 atoms): 118 to 238 s each on 16 vCPUs (AMD EPYC, Intel Xeon)."]}